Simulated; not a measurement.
{"formula": "Ag2TaNbO6", "space_group": "P2_12_12", "property": "spin–orbit splittings at the band edges", "method": {"name": "r²SCAN with spin–orbit coupling", "program": "dft", "known_error": "In our tests on 11 semiconductors with no atom heavier than tellurium, r²SCAN's split-off energies were typically 5% under the measured ones (in Carrier and Wei, arXiv:cond-mat/0403409), while its gaps are usually too narrow, and its spin splittings have had only one test against measurement (Sakano et al., arXiv:1205.3005)."}, "notes": ["The bands, and so the gap, were made self-consistent with spin–orbit coupling, with no atom moved.", "Coordinates of k are in the reciprocal axes of the conventional cell.", "The remaining notes are on the crystal's structure and ground state.", "r²SCAN puts Cu's and Ag's filled d levels too high, so such a compound's gap is typically 0.8 to 1.5 eV too narrow, and can close."], "caution": "The crystal's structure or ground state is in some doubt; see the notes after the results.", "structure": {"cell": {"a": 5.608, "b": 15.649, "c": 5.544}, "sites": [["Ag", "2a", 0, 0, 0.2442], ["Ag", "2b", 0, 0.5, 0.2453], ["Ag", "4c", 0.0201, 0.2503, 0.2418], ["Ta", "4c", 0.0198, 0.375, 0.746], ["Nb", "4c", 0.0206, 0.1251, 0.7461], ["O", "2a", 0, 0, 0.808], ["O", "2b", 0, 0.5, 0.8078], ["O", "4c", 0.0177, 0.7499, 0.6934], ["O", "4c", 0.2115, 0.3897, 0.4644], ["O", "4c", 0.2122, 0.1105, 0.4648], ["O", "4c", 0.2217, 0.6394, 0.0337], ["O", "4c", 0.2214, 0.8601, 0.0353]], "relaxed_in": "r²SCAN", "starting_structure": "a calculated one from the Alexandria database"}, "values": {"r²SCAN_gap_without_the_coupling_eV": 2.11, "r²SCAN_gap_with_the_coupling_eV": 2.05, "valence_top_at": "near k = (0.46, 0, 0.5)", "conduction_bottom_at": "near k = (0.49, 0, 0.5)", "valence_spin_splitting_meV": 6, "valence_spin_splitting_coefficient_α_eV_Å": 0.14, "conduction_spin_splitting_meV": 4, "conduction_spin_splitting_coefficient_α_eV_Å": 0.16}, "ground_state": {"method": "r²SCAN", "program": "dft", "energy_above_hull_meV_per_atom": 10, "magnetic_order": "none"}, "notes_on_the_results": {"notes": ["Without the coupling, neither edge is a threefold level that lies clear of the other bands, so no split-off energy is given.", "Spins at the valence edge: the band's two branches lie 6.5 meV apart. The edge lies 0.047 Å⁻¹ from the zone-boundary point k = (0.5, 0, 0.5), where time reversal makes them meet, and 3.0 meV higher than the band there. Near that point they part by 2αk, with a linear coefficient α of 0.14 eV Å along [1 0 0] and next to nothing across it. The spins keep mostly to one axis, along [1 0 0]. Their component along it makes up 100% of their squared length, with each direction of k weighted by its splitting squared. Rashba's pattern makes up 0% of the spins' squared length, with the same weights.", "Spins at the conduction edge: the band's two branches lie 3.7 meV apart. The edge lies 0.012 Å⁻¹ from the zone-boundary point k = (0.5, 0, 0.5), where time reversal makes them meet, and 1.1 meV lower than the band there. Near that point they part by 2αk, with a linear coefficient α of 0.16 eV Å along [1 0 0] and next to nothing across it. The spins keep mostly to one axis, along [1 0 0]. Their component along it makes up 100% of their squared length, with each direction of k weighted by its splitting squared. Rashba's pattern makes up 0% of the spins' squared length, with the same weights.", "The remaining notes are on the crystal's structure and ground state.", "Learned potentials relaxed some other structures of this formula and put them higher, and DFT didn't calculate them, so one may still be lower."]}, "run_times": {"this_property": ["r²SCAN+SOC single point with band energies (40 atoms, 18 k-points, with a search for the band edges over many further k-points): 8.1 min on 16 vCPUs (Intel Xeon)."]}}